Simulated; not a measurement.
{"formula": "MgGe(BO3)2", "space_group": "R-3", "property": "lattice thermal conductivity", "of": {"temperature_K": 300}, "method": {"name": "the phonons' Boltzmann equation with three-phonon, four-phonon and isotope scattering, and wave-like tunnelling between branches, on forces from r²SCAN", "program": "The DFT code, phono3py 4.13 and FourPhonon 1.3, with our own scripts for the force constants", "known_error": "In our test of r²SCAN near 300 K on 44 crystals that are bonded in three dimensions, it lay typically 13% above single crystals' measured values and 50% above polycrystals', and one in ten was off by a factor of 2."}, "notes": ["The crystal is taken as perfectly ordered, and any mixing of its elements on one kind of site, as in a solid solution, would usually lower the conductivity, and greatly if their masses differ widely.", "The conductivity is a mean over directions, for the perfect lattice as it is at 0 K, whether or not that survives to this temperature.", "The force constants were fitted to the forces in 142 randomly displaced supercells, with Born charges found by perturbation theory with r²SCAN.", "The strongest bonds set the cubic forces' share, which says little of a loosely held atom.", "The carriers' medians are weighted by the heat that each mode carries, and that of the free path needn't be the product of the other two. These medians follow whichever modes still carry the heat, so more scattering can raise them.", "Branches are counted from the lowest at each wavevector.", "The phonons' mesh has 1,089 wavevectors, and a listed mode's share of the heat is that of all its equivalent wavevectors together. The modes nearest Γ also stand for the longer waves that the mesh misses, so their shares, and those of the lowest frequencies, depend on the mesh.", "Tunnelling between branches is in the conductivity, and is left out of the shares of the heat and of the medians.", "The grains' walls are taken to scatter every phonon. The values by axis within one grain have the bulk crystal's tunnelling.", "Wavevectors q are in the reciprocal axes of the conventional cell.", "The remaining notes are on the crystal's structure and ground state.", "The gap in r²SCAN is typically 20 to 30% too narrow, by our tests."], "values": {"conductivity_W_per_m_K": 19, "conductivity_by_axis_W_per_m_K": {"a": 22, "b": 22, "c": 13}, "isotopically_pure_conductivity_W_per_m_K": 20, "conductivity_in_100_nm_grains_W_per_m_K": 12, "conductivity_by_axis_within_one_100_nm_grain_W_per_m_K": {"a": 15, "b": 15, "c": 7.5}, "frequency_below_which_heat_is_carried_in_100_nm_grains_cm-1": {"50%": 153, "90%": 340}, "percent_of_heat_by_the_lowest_three_branches_in_100_nm_grains": 75, "lattice_thermal_diffusivity_mm2_per_s": 6.8, "isochoric_heat_capacity_MJ_per_m3_K": 2.82, "heat_carriers": {"median_free_path_nm": 41, "median_speed_km_per_s": 4.6, "median_lifetime_ps": 8.4, "percent_of_heat_capacity_that_carries_half_the_heat": 1.6}, "frequency_below_which_heat_is_carried_cm-1": {"50%": 129, "90%": 303}, "percent_of_heat_by_frequency_cm-1": {"0 to 50": 6, "50 to 100": 32, "100 to 150": 25, "150 to 200": 17, "200 to 250": 4, "250 to 300": 5, "300 to 350": 5, "350 to 400": 3, "over 400": 3}, "percent_of_heat_by_branch": {"1": 25, "2": 32, "3": 27, "4": 2, "5": 2, "6": 1, "7 to 30": 12}, "modes_that_carry_the_most_heat": [{"branch": 3, "at": "q = (1/11, 0, 0)", "equivalent_wavevectors": 6, "frequency_cm-1": 77, "speed_km_per_s": 9.8, "lifetime_ps": 24, "percent_of_heat": 5.5}, {"branch": 2, "at": "q = (1/11, 0, 0)", "equivalent_wavevectors": 6, "frequency_cm-1": 46, "speed_km_per_s": 6.0, "lifetime_ps": 45, "percent_of_heat": 3.9}, {"branch": 2, "at": "q = (1/11, 0, 1/3)", "equivalent_wavevectors": 6, "frequency_cm-1": 56, "speed_km_per_s": 5.2, "lifetime_ps": 54, "percent_of_heat": 3.1}, {"branch": 3, "at": "q = (0, 0, 1/3)", "equivalent_wavevectors": 2, "frequency_cm-1": 58, "speed_km_per_s": 7.4, "lifetime_ps": 58, "percent_of_heat": 2.9}, {"branch": 1, "at": "q = (0, 1/11, 1/3)", "equivalent_wavevectors": 6, "frequency_cm-1": 58, "speed_km_per_s": 5.2, "lifetime_ps": 43, "percent_of_heat": 2.5}, {"branch": 3, "at": "q = (0, 1/11, 1/3)", "equivalent_wavevectors": 6, "frequency_cm-1": 86, "speed_km_per_s": 8.1, "lifetime_ps": 14, "percent_of_heat": 1.9}, {"branch": 1, "at": "q = (1/11, 0, 1/3)", "equivalent_wavevectors": 6, "frequency_cm-1": 52, "speed_km_per_s": 5.0, "lifetime_ps": 30, "percent_of_heat": 1.6}, {"branch": 3, "at": "q = (1/11, 0, 1/3)", "equivalent_wavevectors": 6, "frequency_cm-1": 92, "speed_km_per_s": 8.6, "lifetime_ps": 9.2, "percent_of_heat": 1.4}], "heat_capacity_weighted_anharmonic_linewidth_percent_of_frequency": 0.74, "cubic_forces_at_classical_thermal_displacements_percent_of_harmonic": 12, "four_phonon_percent_of_heat_carrying_phonons_scattering": 3, "tunnelling_percent_of_conductivity": 2}, "structure": {"cell": {"a": 4.573, "c": 14.405}, "sites": [["Mg", "3a", 0, 0, 0], ["Ge", "3b", 0, 0, 0.5], ["B", "6c", 0, 0, 0.2418], ["O", "18f", 0.0219, 0.3112, 0.2441]], "relaxed_in": "r²SCAN", "starting_structure": "a calculated one, made by putting other elements into a structure from the Materials Project or the Crystallography Open Database and relaxing it with the learned potential PET-OMat"}, "ground_state": {"method": "r²SCAN", "program": "dft", "energy_above_hull_meV_per_atom": 0, "magnetic_order": "none"}, "notes_on_the_results": {"notes": ["The conductivity would be 3% higher without four-phonon scattering, and 1% higher in the relaxation-time approximation.", "Our own correction for the longest sound waves, which phono3py's mesh samples poorly, gives 11% of the conductivity.", "By the fitted force constants, the lowest optical mode at Γ is 273 cm⁻¹, with 43% of its kinetic energy on O, 39% on Mg and 17% on Ge; and the lowest mode of the waves that double the cell, at q = (0, 0, 3/2), is 113 cm⁻¹, moving the atoms mostly perpendicular to c, with 46% of its kinetic energy on Ge, 44% on O and 10% on B.", "A separate calculation of its harmonic spectrum, by frozen waves, found no imaginary mode at its own wavevectors."]}, "run_times": {"this_property": ["Drawing of randomly displaced supercells: 2 s on 4 vCPUs (AMD EPYC).", "r²SCAN single point, 144 runs: from 7 s (30 atoms, 12 k-points) to 23 s (50 atoms, 12 k-points) on 4 vCPUs, summing to 33 min.", "r²SCAN single point, 2 runs (50 atoms, 16 k-points): 9 s each on 16 vCPUs (AMD EPYC).", "r²SCAN DFPT permittivity and Born charges with their ground state (10 atoms, 100 k-points, further k-points of its own for the field's response): 6 s on 16 vCPUs (AMD EPYC).", "phono3py and FourPhonon, phonon Boltzmann transport with three-phonon scattering and randomly sampled four-phonon processes, after a fit of force constants to given forces (10 atoms, 1,089 three-phonon q-points): 4.4 min on 16 vCPUs (AMD EPYC).", "Together these used 3.5 vCPU-hours."]}}